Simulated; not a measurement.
{"formula": "Cr3Ge", "space_group": "Pm-3n", "property": "dilute substitutional solute", "of": {"solute": "C", "on_the_site_of": "Ge"}, "method": {"name": "r²SCAN supercell, relaxed in a fixed cell and corrected for its strain", "program": "our DFT code", "known_error": "In pure non-magnetic metals, plain r²SCAN missed 22 measured heats of solution by 0.13 eV on average and up to 0.5, 32 changes of volume by 0.6 Å³ and up to 3.8, with transition metals' the worst, and 18 bindings with a vacancy by 0.07 eV and up to 0.2, and all three heats at saturation were 0.3 to 0.7 eV too high; no compound was checked; no magnet was checked in this functional."}, "notes": ["One atom of C took the place of one of Ge in an antiferromagnetic supercell of 64 atoms that repeats every 9.4 Å, and the atoms were relaxed in the fixed cell.", "The remaining notes are on the crystal's structure and ground state.", "r²SCAN puts the magnetic metals Cr, Fe and Co too low in energy beside many of their compounds, so one that has been made can seem unstable, most of all where that element is among its competing phases.", "r²SCAN can give a metal moments that are too large, or that the real one lacks, and can choose the wrong order."], "caution": "The crystal's structure or ground state is in some doubt; see the notes after the results.", "structure": {"cell": {"a": 4.676}, "sites": [["Cr", "6c", 0.25, 0, 0.5], ["Ge", "2a", 0, 0, 0]], "relaxed_in": "r²SCAN", "starting_structure": "a calculated one from the Materials Project"}, "values": {"replaces": "Ge", "heat_of_solution_from_its_element_eV": 3.08, "chemical_potential_of_the_replaced_atom_for_that_heat_from_its_element_eV": -0.03, "heat_of_solution_at_saturation_eV": 3.25, "change_of_volume_Å3_per_solute_atom": -4.4, "solute_moment_μB": 0.1}, "ground_state": {"method": "r²SCAN", "program": "our DFT code", "energy_above_hull_meV_per_atom": 37, "magnetic_order": "antiferromagnetic"}, "repeats": [{"of": "a solute", "report": ["C as a solute, by VASP in r²SCAN, with the atoms where our DFT code left them, and our DFT code's values in brackets: its heat of solution is 3.06 eV (3.08), its heat at saturation is 3.23 eV (3.25) and it changes the volume by −4.8 Å³ (−4.4).", "Only the sites that gave those values were repeated. The repeat keeps the first calculation's atoms and supercell, so it doesn't show whether a lower form was missed, or test the supercell's size. It takes the first calculation's corrections for finer k-points and for the cell's swelling, its bulk modulus, and its chemical potentials as counted from the elements."], "run_times": {"this_calculation": ["Our DFT code, r²SCAN single point (8 atoms, 6×6×6 k-mesh, spin-polarised): 12 s on 4 vCPUs (AMD EPYC)."]}}], "notes_on_the_results": {"notes": ["Its heat of solution on Ge is 3.08 eV, counted from graphite (space group P6_3/mmc). By these energies the host lies above a mixture of other phases, and so can't grow in equilibrium. The conditions that those would set stand in for its growth, with a chemical potential, counted from the element at 0 K, of −0.03 eV for Ge. At saturation the heat on Ge is 3.25 eV, with chemical potentials, counted from the elements at 0 K, of −0.17 eV for C and −0.03 eV for Ge, in equilibrium with elemental Cr, solid Cr₅Ge₃ from the Materials Project and solid Cr₃GeC from the Materials Project. The higher the heat at saturation, the less dissolves there. The other elements' sites weren't calculated, and may be cheaper. The host lies 37 meV per atom above its competing phases of other formulas, and is taken as level with them for the chemical potentials, which is a convention: setting them by the host and some of those phases could move a heat by many times that much.", "Relaxing moves the nearest atoms: 12 Cr by between 0.18 Å inwards and 0.04 Å outwards. The C ends 0.76 Å off the site, and as nearest neighbours has 6 Cr at 2.06 to 2.36 Å. By the cell's stress and the host's bulk modulus, each atom of C would shrink the crystal by 4.4 Å³, or 34% of a mean atom's volume. The C has a moment of 0.11 μB. A real solute's may fluctuate or be screened, which this calculation can't show, and its size and heat depend on it. The cell has a net moment of 0.27 μB, along the solute's.", "No site between the atoms was calculated, and C usually prefers one in a metal. The cell was relaxed again after the C had been pushed 0.3 Å off its place, so that no symmetry could hold it. That lowered the cell's energy by 0.39 eV for the lone C on Ge, and the results above are for that form. A lower form may still have been missed. Zero-point motion and the entropy of vibrations are left out.", "The remaining notes are on the crystal's structure and ground state.", "In its magnetic order, a distortion strains the crystal by up to 0.8% and shifts atoms by up to 0.01 Å, which is averaged out in the structure that is given."]}, "run_times": {"this_property": ["Our DFT code, r²SCAN single point (8 atoms, 1,568 k-points, spin-polarised): 25 s on 16 vCPUs (AMD EPYC).", "Our DFT code, r²SCAN single point, 4 runs (spin-polarised): from 20 s (8 atoms, 1,568 k-points) to 16 min (64 atoms, 196 k-points) on 16 vCPUs (AMD EPYC), summing to 21 min.", "Our DFT code, r²SCAN relaxation in a fixed cell, 4 runs (64 atoms, 3×3×3 k-mesh, spin-polarised): from 88 s (4 steps) to 6.7 min (9 steps) on 16 vCPUs (AMD EPYC), summing to 14 min.", "Its runs, timed or not, include those on the perfect crystal, but not any shared ones behind its elements' energies and its competing phases."]}}